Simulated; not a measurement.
{"formula": "C28H32O4S2", "space_group": "P-1", "property": "relaxed structure and formation energy", "method": {"name": "r²SCAN+rVV10", "program": "dft", "known_error": "On molecular and organic crystals with hydrogen in our tests, none with a Hubbard U, it put 14 formation energies 0.1 eV per atom below their measured enthalpies, and made volumes 5% too small, on average. Its competing phases and elements may have used any of our builds. Put on one zero, their energies agreed within 0.13 meV per atom in nine of ten, but about one magnetic run in fifty ended in another state."}, "notes": ["The hull is built from a list of measured and predicted phases of these elements, in the same method. Most of those were relaxed by a learned potential and then loosely by DFT, which in a few left the potential's cell as it was.", "The formation energy leaves out zero-point energy, which matters with so much hydrogen.", "The cohesive energy is relative to free atoms, and not to free molecules.", "An organic compound can lie far above the hull and still keep, since its bonds change only over high barriers.", "The groups are judged by their atoms' distances, and leave out bonds to metals.", "A label such as C1 counts that element's sites, in the structure's order.", "The formation energy is relative to graphite, H₂ molecules, O₂ molecules and orthorhombic S₈.", "Our list of phases has no other structure of this formula, so none was compared."], "caution": "Some of these results are doubtful; see the notes after them.", "values": {"formation_energy_eV_per_atom": -0.167, "energy_above_hull_meV_per_atom": 144, "cohesive_energy_eV_per_atom": 4.84, "band_gap_eV": 1.37, "gap_is_direct": false, "least_direct_gap_eV": 1.43, "density_g_per_cm3": 1.39, "volume_Å3_per_atom": 9.01, "magnetic_order": "none", "covalent_groups_of_non_metals_per_formula_unit": {"C28H32O4S2": 1}, "dimensions_of_bonding": 0, "is_polar": false, "nearest_neighbours_Å": {"C–H": 1.08, "C–O": 1.21, "C–C": 1.36, "C–S": 1.7}, "neighbours": {"C1, C2, C5, C6 and C7": "2 H at 1.09 to 1.10 Å (105 to 107° apart) and 2 C at 1.50 to 1.53 Å (C–C–C 109 to 117°)", "C3": "2 C at 1.39 and 1.43 Å (130° apart) and 1 S at 1.74 Å", "C4": "2 C at 1.36 and 1.43 Å and 1 O at 1.36 Å", "C8 and C14": "3 C at 1.39 to 1.50 Å", "C9 and C12": "1 H at 1.08 Å and 2 C at 1.36 to 1.42 Å (C–C–C 114 to 119°)", "C10": "3 H at 1.09 Å and 1 C at 1.52 Å", "C11": "1 H at 1.08 Å, 1 C at 1.37 Å and 1 S at 1.70 Å (C–C–S 111°)", "C13": "2 O at 1.21 and 1.38 Å and 1 C at 1.45 Å", "H1, H2, H3, H4, H5, H6, H7, H8, H9, H10, H11, H12, H13, H14, H15 and H16": "1 C at 1.08 to 1.10 Å", "O1": "2 C at 1.36 and 1.38 Å (124° apart)", "O2": "1 C at 1.21 Å", "S": "2 C at 1.70 and 1.74 Å (92° apart)"}, "lowest_mixture_of_other_formulas": [{"formula": "CH4", "space_group": "I-43m", "share_of_atoms": 0.455, "formation_energy_eV_per_atom": -0.258, "structure_is_from": "the Materials Project"}, {"formula": "C", "share_of_atoms": 0.333}, {"formula": "H2O", "space_group": "R-3", "share_of_atoms": 0.182, "formation_energy_eV_per_atom": -1.067, "structure_is_from": "the Materials Project"}, {"formula": "S", "share_of_atoms": 0.03}], "energy_above_that_mixture_meV_per_atom": 144}, "measured": ["Measured at 180 K: a = 6.048 Å, b = 6.981 Å, c = 15.281 Å, α = 94.63°, β = 94.95° and γ = 95.94° (Wang et al., Polym. Chem., 2016; COD 1542533). The relaxed volume is 6.6% smaller. In the measured cell, the relaxed fractional coordinates put every atom but H within 0.21 Å of its measured place, and every H within 0.39 Å. A measured place of H is often rough, above all where it was found with X-rays, which hardly see H and put it too near the atom that it is bonded to.", "Measured: volume 9.65 Å³/atom (180 K, diffraction)."], "structure": {"cell": {"a": 5.986, "b": 6.898, "c": 14.555, "alpha": 92.18, "beta": 94.54, "gamma": 96.57}, "sites": [["C", "2i", 0.0027, 0.0535, 0.1634], ["C", "2i", -0.0007, 0.7295, 0.8138], ["C", "2i", 0.0548, 0.3932, 0.6429], ["C", "2i", 0.1441, 0.5547, 0.4071], ["C", "2i", 0.1733, 0.7784, 0.0887], ["C", "2i", 0.1841, 0.703, 0.7487], ["C", "2i", 0.1883, 0.9992, 0.1053], ["C", "2i", 0.1995, 0.5001, 0.7112], ["C", "2i", 0.2834, 0.6681, 0.4717], ["C", "2i", 0.3595, 0.7125, 0.0341], ["C", "2i", 0.3789, 0.2186, 0.6945], ["C", "2i", 0.3819, 0.3964, 0.7398], ["C", "2i", 0.3774, 0.2898, 0.4179], ["C", "2i", 0.4738, 0.5925, 0.5126], ["H", "2i", 0.0191, 0.9797, 0.2285], ["H", "2i", 0.0081, 0.7249, 0.0529], ["H", "2i", 0.0283, 0.6497, 0.8765], ["H", "2i", 0.1621, 0.0069, 0.8709], ["H", "2i", 0.165, 0.3317, 0.2196], ["H", "2i", 0.1608, 0.7978, 0.6911], ["H", "2i", 0.1799, 0.0699, 0.0391], ["H", "2i", 0.1753, 0.7105, 0.1557], ["H", "2i", 0.2532, 0.8159, 0.4896], ["H", "2i", 0.3479, 0.757, 0.785], ["H", "2i", 0.3535, 0.0535, 0.1408], ["H", "2i", 0.338, 0.5541, 0.0216], ["H", "2i", 0.3611, 0.779, 0.9671], ["H", "2i", 0.4979, 0.1126, 0.7015], ["H", "2i", 0.5126, 0.4544, 0.7926], ["H", "2i", 0.4744, 0.2462, 0.9291], ["O", "2i", 0.189, 0.3703, 0.3842], ["O", "2i", 0.4019, 0.1283, 0.3875], ["S", "2i", 0.151, 0.1716, 0.6158]], "relaxed_in": "r²SCAN+rVV10", "before_relaxation": {"source": "a measured one from the Crystallography Open Database", "space_group": "P-1", "cell": {"a": 6.048, "b": 6.981, "c": 15.281, "alpha": 94.63, "beta": 94.95, "gamma": 95.94}, "sites": [["C", "2i", 0.0035, 0.0387, 0.1687], ["C", "2i", 0.0036, 0.7468, 0.8035], ["C", "2i", 0.0545, 0.4058, 0.6381], ["C", "2i", 0.146, 0.5487, 0.4108], ["C", "2i", 0.1747, 0.7731, 0.0871], ["C", "2i", 0.1798, 0.7212, 0.7397], ["C", "2i", 0.1848, 0.9903, 0.1126], ["C", "2i", 0.1977, 0.5167, 0.7032], ["C", "2i", 0.2784, 0.6683, 0.4718], ["C", "2i", 0.3589, 0.7175, 0.0338], ["C", "2i", 0.3754, 0.2363, 0.6896], ["C", "2i", 0.3783, 0.4166, 0.7317], ["C", "2i", 0.3811, 0.2846, 0.4214], ["C", "2i", 0.4784, 0.5911, 0.5124], ["H", "2i", 0.0195, 0.9699, 0.2226], ["H", "2i", 0.0296, 0.7282, 0.0528], ["H", "2i", 0.0381, 0.6778, 0.8562], ["H", "2i", 0.1419, 0.0126, 0.8639], ["H", "2i", 0.1445, 0.3101, 0.2251], ["H", "2i", 0.1483, 0.7988, 0.6895], ["H", "2i", 0.1714, 0.0584, 0.0583], ["H", "2i", 0.1811, 0.7053, 0.1416], ["H", "2i", 0.2454, 0.7957, 0.488], ["H", "2i", 0.3267, 0.7754, 0.77], ["H", "2i", 0.3317, 0.0369, 0.1451], ["H", "2i", 0.3447, 0.5765, 0.0216], ["H", "2i", 0.3488, 0.7777, 0.9781], ["H", "2i", 0.4849, 0.1511, 0.7012], ["H", "2i", 0.492, 0.4702, 0.7763], ["H", "2i", 0.4965, 0.2382, 0.933], ["O", "2i", 0.1957, 0.3619, 0.3885], ["O", "2i", 0.4125, 0.123, 0.3942], ["S", "2i", 0.149, 0.1837, 0.6133]]}}, "notes_on_the_results": {"notes": ["DFT reaches this structure both by itself and after a learned potential has taken the relaxation's first steps. No distortion of lower symmetry was looked for, except any that an order of spins or orbitals brings, so the crystal may be unstable against one.", "Its volume ends 7% smaller than in the measured structure from which it began. The calculation leaves out thermal and zero-point expansion.", "The strongest bonds, judged by their lengths, form separate C₂₈H₃₂O₄S₂ groups, and the shortest contact between those is H–O at 2.23 Å. Between atoms other than H it is C–O at 3.10 Å.", "No moments survive from a start with parallel spins.", "The band gap is indirect, from the zone-boundary point k = (0, 0, 0.5) to the zone-boundary point k = (0, 0.5, 0). The least direct gap lies at the zone-boundary point k = (0, 0.5, 0). Here k is in the reciprocal axes of the conventional cell.", "In our tests on crystals of molecules, so narrow a gap in r²SCAN+rVV10 was typically 25 to 40% narrower than HSE06's, which may itself be too narrow."]}, "run_times": {"relaxation_and_ground_state": ["The learned potential PET-MAD, first guess at the structure, which DFT may not use (66 atoms): 67 s on 4 vCPUs (AMD EPYC).", "r²SCAN+rVV10 single point, 2 runs (66 atoms, spin-polarised): 22 s (18 k-points) and 31 s (16 k-points) on 16 vCPUs (Intel Xeon).", "r²SCAN+rVV10 relaxation, 4 runs (66 atoms): from 34 s (12 k-points, 10 steps) to 42 s (72 k-points, 2 steps) on 16 vCPUs, summing to 2.5 min.", "r²SCAN+rVV10 single point with band energies, 3 runs (66 atoms, 18 k-points): from 17 s (bands at 15 k-points) to 34 s (bands at 82 k-points) on 16 vCPUs (Intel Xeon), summing to 74 s.", "Together these used 78 vCPU-minutes."]}}